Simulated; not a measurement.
{"property": "adsorption energy", "adsorbate": "CoCp2", "adsorbate_name": "bis(cyclopentadienyl)cobalt", "adsorbate_formula": "C10H10Co", "surface": "θ-TaN(0001), with a full layer of NH in the places of the next N", "series": ["Adsorption of the compounds MCp2 on θ-TaN(0001), with a full layer of NH in the places of the next N, changing the central atom M", "Adsorption of CoCp2 on NHx-ended nitrides, changing the nitride"], "definition": "The energy of the slab with one adsorbate, less those of the relaxed clean slab and the free adsorbate, so that a negative one means binding. It has no zero-point, thermal or spin–orbit term.", "method": "Plane-wave PAW DFT, with a dipole correction and Gaussian smearing of 0.2 eV, extrapolated to none. r²SCAN+rVV10 relaxed the slabs at a cutoff of 570 eV with a shifted 2×2 mesh, and their energies are single points with a shifted 3×3 mesh. rev-vdW-DF2 and vdW-DF2 each relaxed the lowest structure and its references again, with no search of its own (so a looser form may be lower in it) and with the slab scaled to its own lattice, at 510 eV (570 for vdW-DF2). The free adsorbate is in a box, at Γ with 0.01 eV of smearing, relaxed from a conformer that the learned potential OrbMol chose. The DFT code's cutoffs are the middle of a smooth edge, and its single points have its search for lower electronic states. Its runs with the adsorbate are spin-polarised, with a free moment.", "slab": "The slab was cut from the bulk crystal, with 7 atomic layers, and Ta outermost on both sides. The lowest 3 are held at the bulk's places. Its cell has 48 Ta, 48 N and 12 H, and one adsorbate on one side, which is 1.12 per nm².", "search": "The learned potential PET-MAD with D3 and another learned potential proposed poses from 240 starts and 48 further moves. DFT took a few steps in 15 trials, and went on to relax 5. The search was for the whole molecule, and didn't look for its reactions, whose products may lie much lower. A further search with PET-MAD, from 80 more starts, let the molecule's ligands slip on its metal, and DFT's trials include its best whole poses. Starts were put in contact, so a barrier may lie between the gas and a structure here.", "known_errors": "This sort of face wasn't checked against measurements. On others r²SCAN+rVV10 mostly bound small adsorbates too strongly, with mean errors of 23% for atoms, radicals and CO on bare metals, 31% for other molecules there and 41% on bare conducting compounds. Against the RPA on its own structures, on Cu, Ru, Mo and TiN, r²SCAN+rVV10 bound molecules more strongly by 0.42 eV on average (44%, in 38 cases), and atoms and radicals by 0.45 eV (12%, in 17). rev-vdW-DF2 did so by 21% and 13%. In 70 random cases, two searches that were at least as thorough as this one differed by over 0.05 eV in five (by up to 1.2 eV, or about 50%), and in a sixth only one of them found a minimum with the molecule whole. So a lower structure is missed in a few per cent or more. In 25 cases, 1.3 to 2 times the area moved the energy by 0.02 eV on average (1%), and 0.19 at most. On ten metallic faces two more held layers moved CO's and O's energies by 0.06 eV on average (2%), and by 0.13 at most.", "notes": ["θ-TaN has the structure of WC, and isn't the usual hexagonal phase, ε. Barrier films are mostly cubic or amorphous. The full, ordered layer is an idealised ending.", "Relaxed again without the adsorbate, the slab ended magnetic, and 0.04 eV below its first state in r²SCAN+rVV10, and the energies count from that lower one."], "doubts": ["Some of these results are doubtful; see the notes after them."], "adsorption_energy_eV": {"r²SCAN+rVV10": -0.64, "rev-vdW-DF2": -0.51, "vdW-DF2": -0.52}, "agreement": "The 3 functionals agree on the sign. They span 0.13 eV, or 20% of r²SCAN+rVV10's value.", "log10_of_the_desorption_rate_per_s": {"about": "Only an estimate, which takes the binding energy for the barrier. Its prefactor of 1e16 per second is assumed, and could be off by two or three powers of ten. Each 0.1 eV of error in the energy is about another, and r²SCAN+rVV10 mostly binds too strongly, so the true rate is probably higher, and may lie outside the range. A reaction may come first.", "150 °C": {"r²SCAN+rVV10": 8, "range_over_the_functionals": [8, 10]}, "300 °C": {"r²SCAN+rVV10": 10, "range_over_the_functionals": [10, 12]}}, "in_r²SCAN+rVV10": {"geometry": {"about": "A bond here is a distance within 0.4 Å of the sum of two covalent radii, or 0.3 Å with H.", "binding": "No atom of it is within bonding distance of the surface, and it has no ordinary hydrogen bond.", "pair_that_comes_nearest_to_a_bond_ang": {"adsorbate H to surface Ta": 3.46}, "height_of_its_lowest_C_over_the_outermost_N_ang": 3.16, "largest_move_in_the_slab_but_for_H_ang": {"N": 0.03}, "shortest_distance_to_its_periodic_images_ang": 4.75}, "parts_of_the_energy_eV": {"straining_the_slab": 0.0, "straining_the_adsorbate": 0.0, "between_its_periodic_images_without_the_slab": -0.01, "joining_the_two_in_those_shapes": -0.63}, "rVV10's_term_within_the_whole_eV": -0.49, "bader_charges_e": {"net_on_the_adsorbate's_atoms": 0.04}, "dipole_of_the_free_adsorbate_debye": 0.04, "work_function_clean_and_covered_eV": [2.9, 2.68], "d_band_centre_of_the_clean_site_from_the_fermi_level_eV": {"Ta": 2.13}, "moments_muB": {"free_adsorbate": 1.0, "clean_slab": 0.57, "slab_with_the_adsorbate": 1.48, "of_which_on_the_adsorbate_by_hirshfeld": 0.96, "largest_on_an_atom_of_the_slab": {"Ta": 0.18}}, "other_relaxed_structures": [{"binding": "No atom of it is within bonding distance of the surface, and it has no ordinary hydrogen bond.", "moment_muB": 0.39, "energy_from_the_same_zero_eV": -0.58}], "structure": {"about": "In Å, from the slab's nearest atom, with z along the outward normal.", "cell_ang": [[10.15, 0.0, 0.0], [-5.075, 8.79, 0.0], [0.0, 0.0, 32.0]], "adsorbate": ["Co -1.07 -0.60 3.18", "C -1.19 -2.66 3.66", "C -0.17 -1.99 4.40", "C 0.81 -1.49 3.48", "C 0.35 -1.76 2.18", "C -0.91 -2.45 2.29", "H -2.06 -3.14 4.07", "H -0.12 -1.91 5.48", "H 1.70 -0.94 3.74", "H 0.83 -1.48 1.25", "H -1.52 -2.78 1.46", "C -1.84 0.89 4.37", "C -0.91 1.48 3.45", "C -1.37 1.20 2.15", "C -2.60 0.45 2.27", "C -2.92 0.33 3.64", "H -1.74 0.92 5.45", "H 0.01 1.99 3.70", "H -0.88 1.45 1.22", "H -3.18 0.07 1.44", "H -3.77 -0.18 4.06"], "nearest_atoms_of_the_slab": ["H 0.00 0.00 0.00", "H -2.61 1.57 -0.02", "H 0.05 -3.03 -0.02", "H 0.01 3.00 0.00", "H 2.61 -1.46 -0.01", "H -2.54 -1.46 0.00", "H -2.52 -4.43 0.00", "H -5.15 0.02 0.00", "N -2.55 1.48 -1.02", "N -0.01 0.00 -1.01", "N -0.01 2.93 -1.01", "N 0.01 -2.95 -1.03", "N 2.55 -1.45 -1.02", "N -2.55 -1.47 -1.01", "N -5.10 0.01 -1.02", "N -2.55 -4.40 -1.01", "Ta -0.86 1.46 -2.24", "H 2.49 -4.39 -0.01", "H 2.55 1.45 0.00", "Ta -3.39 0.00 -2.25", "H 0.01 -5.83 -0.01", "H -5.10 -2.91 0.00", "Ta -0.86 -1.46 -2.25", "Ta 1.69 -2.91 -2.25", "Ta 1.67 0.00 -2.24"]}}, "as_the_other_functionals_relaxed_it": {"rev-vdW-DF2": {"lattice_longer_by_percent": 0.3, "distance_from_its_C_to_H_ang": 2.58}, "vdW-DF2": {"lattice_longer_by_percent": 2.7, "distance_from_its_H_to_H_ang": 2.23}}, "orbital_levels_from_the_vacuum_eV": {"about": "An empty level within 1.2 eV of the vacuum is left out.", "r²SCAN+rVV10": {"free_adsorbate": {"highest_filled": -3.04, "lowest_empty": -2.17}}}, "notes_on_the_results": {"doubts": ["In r²SCAN+rVV10, the DFT code gave the warning unconfirmed_state for the clean slab."]}, "runs_below": "They are those on the slab with its adsorbate, and any that ran out of memory. The references' had like inputs, and are left out with their warnings. The first steps were stopped after six on purpose, which the DFT code can call a failure.", "run_times": ["relaxations with a learned potential, and not DFT (129 atoms): 42 s on one shared H100.", "search for poses with the learned potential PET-MAD-S 1.6.0 and D3, 2 runs (129 atoms): 966 to 1,438 s each on 16 vCPUs (AMD EPYC, Intel Xeon).", "run in the DFT code that needed more memory, 15 runs: 280 to 1,695 s each on 8 vCPUs (AMD EPYC, Intel Xeon).", "r²SCAN+rVV10 first steps from several poses in the DFT code, 4 runs (129 atoms): 4,107 to 19,809 s each on 16 vCPUs (AMD EPYC, Intel Xeon).", "r²SCAN+rVV10 relaxation, 8 runs (129 atoms): 1,967 to 6,891 s each on 16 vCPUs (AMD EPYC, Intel Xeon).", "run in the DFT code that needed more memory, 2 runs: 5,476 to 6,429 s each on 16 vCPUs (Intel Xeon).", "r²SCAN+rVV10 single point (129 atoms): 4,080 s on 32 vCPUs (Intel Xeon).", "r²SCAN+rVV10 single point, 2 runs (129 atoms): 6,304 to 9,352 s each on 16 vCPUs (Intel Xeon).", "rev-vdW-DF2 relaxation (129 atoms): 1,782 s on 8 vCPUs (Intel Xeon).", "rev-vdW-DF2 single point (129 atoms): 395 s on 16 vCPUs (AMD EPYC).", "vdW-DF2 relaxation (129 atoms): 1,083 s on 16 vCPUs (AMD EPYC).", "vdW-DF2 single point (129 atoms): 566 s on 16 vCPUs (AMD EPYC)."]}